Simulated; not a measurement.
{"formula": "Na2CoP2O7", "space_group": "P4_2/mnm", "property": "Bader charges", "method": {"name": "r²SCAN+U (U = 2.3 eV on Co), with Bader's analysis of the density", "program": "our DFT code", "known_error": "In our tests on over 100 crystals, our DFT code's and VASP's mean charges of an element differed by 0.01 e in the median, and by about 0.3 e at most, in perchlorates, where our DFT code's match a calculation with all the electrons."}, "notes": ["Sites are numbered by element in the order of the structure's list, and are given only where an element's atoms differ by 0.05 e or more.", "A Bader charge is not an oxidation state: in a salt it's usually smaller, and in an alloy it also counts how the atoms share the space.", "Our own script averages the atoms' charges, and gives any maximum of the density on a bond between two like atoms of a non-metal or metalloid to those atoms.", "The remaining notes are on the crystal's structure and ground state.", "A real form can lie above another if it is made at high pressure or temperature. DFT can also misrank two forms, as r²SCAN puts rutile above anatase, and hcp Co above bcc.", "In our tests on oxides, the gap in r²SCAN with a U missed measured ones by 0.5 eV on average, and was about as often too wide as too narrow.", "r²SCAN+U can choose the wrong magnetic order, or give one to a crystal that really has none."], "structure": {"cell": {"a": 7.751, "c": 10.257}, "sites": [["Na", "4f", 0.1451, 0.1451, 0], ["Na", "4g", 0.3064, 0.6936, 0], ["Co", "4d", 0, 0.5, 0.25], ["P", "8j", 0.3616, 0.3616, 0.2083], ["O", "4e", 0, 0, 0.3478], ["O", "8j", 0.3627, 0.3627, 0.3548], ["O", "16k", 0.0803, 0.6935, 0.3561]], "relaxed_in": "r²SCAN+U (U = 2.3 eV on Co)", "starting_structure": "a calculated one from the Materials Project"}, "values": {"mean_charges_e": {"Na": 0.91, "Co": 1.43, "P": 3.86, "O": -1.57}, "charges_of_unlike_sites_e": {"O1": -1.63, "O2": -1.59, "O3": -1.54}, "mean_basin_volumes_Å3": {"Na": 9.3, "Co": 11.0, "P": 2.9, "O": 16.8}}, "ground_state": {"method": "r²SCAN+U", "program": "our DFT code", "energy_above_hull_meV_per_atom": 11, "magnetic_order": "antiferromagnetic"}, "notes_on_the_results": {"notes": ["The remaining notes are on the crystal's structure and ground state.", "The crystal lies 11 meV per atom above another structure of this formula, one built by analogy with a form of Na₂ZnP₂O₇, in space group P2_1/c."]}, "run_times": {"this_property": ["Our DFT code, r²SCAN+U single point with Bader charges (48 atoms, 64 k-points, spin-polarised): 1.7 min on 16 vCPUs (AMD EPYC)."]}}